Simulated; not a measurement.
{"formula": "DyAl3Cl12", "space_group": "P3_112", "property": "surface energy and band edges", "of": {"face": "(1 0 -1 1)", "terminations": ["half a plane of Cl, with Cl at 0.39 Å, Al at 0.92 Å, half a plane of Cl at 1.20 Å, Cl (out of AlCl) at 1.36 Å, half a plane of Cl at 1.96 Å and Al at 2.47 Å beneath it as cut", "Cl, with half a plane of Cl at 0.43 Å, Cl at 0.75 Å, Al (out of AlCl) at 0.95 Å, half a plane of Cl at 1.08 Å, Cl at 1.82 Å, half a plane of Cl at 2.26 Å and AlCl at 2.44 Å beneath it as cut"]}, "method": {"name": "r²SCAN+rVV10 on a slab", "program": "our DFT code"}, "notes": ["The cut isn't flat, but goes round some atoms.", "The cut breaks 0.5 Al–Cl (2.15 Å) and 0.5 Dy–Cl (2.86 Å) bonds per nm², for the two new faces together.", "The slab's two sides differ, so its energy and stress are their means, and any pair of numbers is in the order of the terminations.", "The slab is bare and stoichiometric. A learned potential (PET-OMat) chose its cut.", "The remaining notes are on the crystal's structure and ground state.", "Dy is calculated as trivalent, with its 4f electrons held in the core, so their moment and levels are left out. Its PAW file is pslibrary's, regenerated with an added f projector that was set by agreement with VASP.", "The gap in r²SCAN+rVV10 is usually too narrow, but the 4f levels that are left out, above all Pr's and Tb's, can really lie inside a wide gap, and make the real one narrower still."], "caution": "Some of these results are doubtful; see the notes after them.", "structure": {"cell": {"a": 10.331, "c": 15.305}, "sites": [["Dy", "3a", 0.1689, 0.8311, "1/3"], ["Al", "3b", 0.9286, 0.0714, "5/6"], ["Al", "6c", 0.0305, 0.4434, 0.2653], ["Cl", "6c", 0.0092, 0.1754, 0.5147], ["Cl", "6c", 0.0208, 0.4775, 0.6087], ["Cl", "6c", 0.1589, 0.3401, 0.2846], ["Cl", "6c", 0.1616, 0.5028, 0.8041], ["Cl", "6c", 0.2796, 0.1297, 0.3849], ["Cl", "6c", 0.5007, 0.1808, 0.8753]], "relaxed_in": "r²SCAN+rVV10", "starting_structure": "a measured one from the Crystallography Open Database", "slab": {"atoms": 144, "thickness_A": 23.2, "surface_cell": {"a": 10.33, "b": 18.47, "gamma": 73.8}}}, "values": {"mean_surface_energy_J_per_m2": null, "ionisation_energy_eV": null, "electron_affinity_eV": null}, "ground_state": {"method": "r²SCAN+rVV10", "program": "our DFT code", "energy_above_hull_meV_per_atom": 39, "magnetic_order_without_4f_moments": "none"}, "notes_on_the_results": {"notes": ["As cut, the slab has an electric field inside, from a polar cut or from charge that passes between its sides, and it wasn't relaxed. Another termination of this face needn't have one. Such a field tilts a slab's levels, and makes its energy depend on its thickness. So its figures are unreliable, and none is given as a value.", "The remaining notes are on the crystal's structure and ground state.", "Its volume ends 5% smaller than in the measured structure from which it began. The calculation leaves out thermal and zero-point expansion."], "on_the_method": {"known_error": "None applies, since it gives no value."}}, "run_times": {"this_property": ["The learned potential PET-OMat, first guess at the structure, which DFT may not use (48 atoms): 19 s on 4 vCPUs (AMD EPYC).", "The learned potential PET-OMat, screening and relaxations of candidate slabs, 6 runs: from 8 s (at most 128 atoms) to 8.8 min (at most 200 atoms, 8 faces) on 16 vCPUs, summing to 26 min.", "Our DFT code, r²SCAN+rVV10 single point, 19 runs: from 13 s (48 atoms, 10 k-points) to 14 min (144 atoms, 18 k-points, cell with vacuum) on 16 vCPUs, summing to 40 min.", "Our DFT code, r²SCAN+rVV10 relaxation in a fixed cell, 6 runs (cell with vacuum): from 2.0 min (144 atoms, 4 k-points, 8 steps) to 6.1 min (96 atoms, 2 k-points, 9 steps) on 16 vCPUs, summing to 20 min.", "Our DFT code, r²SCAN+rVV10 single point with band energies, 3 runs: from 9 s (48 atoms, 2×2×2 k-mesh, bands at 1 k-point) to 9.7 min (144 atoms, 4 k-points, bands at 14 k-points, cell with vacuum) on 16 vCPUs, summing to 13 min.", "Our DFT code, HSE06 single point, 3 runs: from 94 s (48 atoms, 3 k-points) to 42 min (96 atoms, 2 k-points, cell with vacuum) on 32 vCPUs, summing to 56 min.", "Together these used 56 vCPU-hours.", "These runs were for 6 cuts of its faces together."]}}